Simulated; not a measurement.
{"formula": "Y2MnIr4Si3", "space_group": "P-4m2", "property": "orbital make-up of the electronic states", "method": {"name": "r²SCAN, with Löwdin's projections of the states", "program": "our DFT code", "known_error": "In our tests on 61 crystals, our DFT code and VASP agreed within 0.05 eV on a centre and 1 point on a share nine times in ten, but another choice of orbitals often changes a share by 10 to 60% of itself, and typically moves a centre by 0.1 eV, or by 0.3 for an early metal's d and 0.7 for a metal's p."}, "notes": ["Our DFT code projects the states on free atoms' orbitals, made orthogonal by Löwdin's method, and our own script averages over energy, so counts and shares are approximate.", "A shell's centre is the mean energy of the middle 80% of its filled states, over all its element's atoms, and its marks are the means around their 10% and 90% points. Its count includes its share of the bonds, so a formally empty shell has one too.", "Energies are from the Fermi level, and states are counted down to −12 eV, or −17 for Y 4d and Si 3p. A shell may have gaps between its marks, so its centre is a mean and needn't be a level. Weight in a distant band can pull a mark far out, and the centre too.", "Densities of states are of both spins, and are converged to about 5%, except beside narrow peaks and in dips. Those at the Fermi level are averaged over about 0.1 eV, so beside a steep edge they take in its tail.", "The rest of the states lies in shells that aren't named, such as most elements' outer s, or in no orbital, as between the atoms. Most metals' empty p shells aren't projected on, so their neighbours' counts and shares take in part of that weight.", "The d shell of Y is wide enough to take in part of the neighbours' states, so its weight in the filled states and at the Fermi level can be too high.", "These states are calculated without spin–orbit coupling, which would split Ir 5d.", "The remaining notes are on the crystal's structure and ground state.", "r²SCAN can give a metal moments that are too large, or that the real one lacks, and can choose the wrong order."], "structure": {"cell": {"a": 4.091, "c": 10.019}, "sites": [["Y", "2g", 0, 0.5, 0.2529], ["Mn", "1a", 0, 0, 0], ["Ir", "1c", 0.5, 0.5, 0.5], ["Ir", "1d", 0, 0, 0.5], ["Ir", "2g", 0, 0.5, 0.8645], ["Si", "1b", 0.5, 0.5, 0], ["Si", "2g", 0, 0.5, 0.6285]], "relaxed_in": "r²SCAN", "starting_structure": "a calculated one from the Alexandria database"}, "values": {"filled_shells": {"Y 4d": {"electrons_per_atom": 2.0, "centre_eV": -2.99, "lower_mark_eV": -7.6, "upper_mark_eV": -0.4}, "Mn 3d": {"electrons_per_atom": 5.6, "centre_eV": -2.84, "lower_mark_eV": -4.8, "upper_mark_eV": -1.0}, "Ir 5d": {"electrons_per_atom": 8.1, "centre_eV": -3.41, "lower_mark_eV": -5.7, "upper_mark_eV": -1.5}, "Si 3p": {"electrons_per_atom": 2.9, "centre_eV": -4.32, "lower_mark_eV": -6.5, "upper_mark_eV": -1.0}}, "states_at_the_fermi_level_per_eV_per_atom": 0.45, "mean_states_per_eV_per_atom_in_ranges_from_the_fermi_level": {"−1.5 to 0 eV": 0.51, "−0.3 to 0 eV": 0.51, "0 to 0.3 eV": 0.47, "0 to 1.5 eV": 0.44}, "shares_at_the_fermi_level_percent": {"Ir 5d": 29, "Y 4d": 27, "Si 3p": 23, "Mn 3d": 9, "the rest": 13}, "states_at_the_fermi_level_per_eV_per_atom_of_its_element": {"Y 4d": 0.6, "Mn 3d": 0.41, "Ir 5d": 0.32, "Si 3p": 0.34}}, "ground_state": {"method": "r²SCAN", "program": "our DFT code", "energy_above_hull_meV_per_atom": 0, "magnetic_order": "antiferromagnetic"}, "notes_on_the_results": {"notes": ["Within 1.5 eV of the Fermi level the density of states, per eV and atom and averaged over about 0.1 eV, is highest (0.70) at the upper end of that range. Within 1.5 eV of the Fermi level it is lowest (0.30) at +0.90 eV."]}, "run_times": {"this_property": ["Our DFT code, r²SCAN single point with density of states (20 atoms, 7×7×7 k-mesh, 12×12×12 k-mesh for the density of states, spin-polarised): 4.0 min on 16 vCPUs (AMD EPYC)."]}}